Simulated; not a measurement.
{"formula": "MgNiSi", "space_group": "I4/mmm", "property": "band gap", "method": {"name": "HSE06, without phonons or spin–orbit coupling", "program": "dft", "known_error": "In our tests HSE06 closed several narrow gaps, of up to 0.3 eV, and an optical one of 0.75 eV. A zero can also be false where the real crystal has a lower symmetry."}, "caution": "The crystal's structure or ground state is in some doubt; see the notes after the results.", "structure": {"cell": {"a": 3.897, "c": 11.813}, "sites": [["Mg", "4e", 0, 0, 0.1574], ["Ni", "4c", 0, 0.5, 0], ["Si", "4e", 0, 0, 0.391]], "relaxed_in": "r²SCAN", "starting_structure": "a calculated one from the Alexandria database"}, "values": {"band_gap_eV": 0.0}, "ground_state": {"method": "r²SCAN", "program": "dft", "energy_above_hull_meV_per_atom": 48, "band_gap_eV": 0.0, "magnetic_order": "none"}, "notes_on_the_results": {"notes": ["The remaining notes are on the crystal's structure and ground state.", "The crystal lies 48 meV per atom above another structure of this formula, one built by analogy with a form of MgNiGe, in space group Pnma."]}, "run_times": {"this_property": ["HSE06 single point with band energies (6 atoms, 147 k-points, bands at 10 k-points): 23 s on 16 vCPUs (Intel Xeon)."]}}